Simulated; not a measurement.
{"formula": "Cr2RhN", "space_group": "R3m", "property": "altermagnetism and spin splitting", "method": {"name": "r²SCAN", "program": "dft", "known_error": "Its classing of a given order agreed with a second analysis for all 137 antiferromagnets in our tests, so it is as sure as the calculated order and structure."}, "notes": ["The remaining notes are on the crystal's structure and ground state.", "A non-collinear magnetic order, of which none was calculated, may be lower.", "r²SCAN can give a metal moments that are too large, or that the real one lacks, and can choose the wrong order."], "caution": "The crystal's structure or ground state is in some doubt; see the notes after the results.", "structure": {"cell": {"a": 2.777, "c": 20.029}, "sites": [["Cr", "3a", 0, 0, 0], ["Cr", "3a", 0, 0, 0.2119], ["Rh", "3a", 0, 0, 0.4397], ["N", "3a", 0, 0, 0.6047]], "relaxed_in": "r²SCAN", "starting_structure": "a calculated one from the Alexandria database"}, "values": {"is_altermagnet": false, "largest_spin_moment_within_a_sphere_μB": 2.25}, "ground_state": {"method": "r²SCAN", "program": "dft", "energy_above_hull_meV_per_atom": 112, "magnetic_order": "antiferromagnetic"}, "notes_on_the_results": {"notes": ["In the calculated order, spins are opposed in 2/3 of the Cr1–Cr1 pairs at 2.78 Å and in 2/3 of the Cr2–Cr2 pairs at 2.78 Å. An element's sites are numbered as they come in the structure. The real crystal's pattern can be another.", "It isn't an altermagnet, since a translation takes one spin's atoms to the other's, which makes the two spins' bands the same at every k-point. None of the orders that were searched is one.", "The remaining notes are on the crystal's structure and ground state.", "In its magnetic order, a distortion strains the crystal by up to 0.7% and shifts atoms by up to 0.08 Å, which is averaged out in the structure that is given."]}}